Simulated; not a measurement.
{"formula": "C10H6N2O2", "space_group": "P-1", "property": "spin–orbit splittings at the band edges", "method": {"name": "r²SCAN with spin–orbit coupling", "program": "dft", "known_error": "In our tests on 11 semiconductors with no atom heavier than tellurium, r²SCAN's split-off energies were typically 5% under the measured ones (in Carrier and Wei, arXiv:cond-mat/0403409), while its gaps are usually too narrow, and its spin splittings have had only one test against measurement (Sakano et al., arXiv:1205.3005)."}, "notes": ["The bands, and so the gap, were made self-consistent with spin–orbit coupling, with no atom moved.", "The crystal has an inversion, which with time reversal keeps every level twofold, so no band's spins are split.", "Coordinates of k are in the reciprocal axes of the conventional cell.", "The remaining notes are on the crystal's structure and ground state.", "In a crystal of molecules, the gap in r²SCAN+rVV10 was typically 35 to 45% narrower than by G₀W₀ in our tests."], "structure": {"cell": {"a": 7.291, "b": 8.182, "c": 8.199, "alpha": 68.25, "beta": 67.4, "gamma": 73.56}, "sites": [["C", "2i", 0.0049, 0.01, 0.2496], ["C", "2i", 0.1226, 0.1147, 0.623], ["C", "2i", 0.1691, 0.9854, 0.1025], ["C", "2i", 0.2098, 0.3138, -0.0085], ["C", "2i", 0.2404, 0.8199, 0.0623], ["C", "2i", 0.2399, 0.3644, 0.5124], ["C", "2i", 0.2453, 0.531, 0.5212], ["C", "2i", 0.2813, 0.1317, 0.9663], ["C", "2i", 0.2821, 0.1049, 0.4646], ["C", "2i", 0.357, 0.2667, 0.3925], ["H", "2i", 0.0397, 0.8612, 0.7251], ["H", "2i", 0.0612, 0.3647, -0.0274], ["H", "2i", 0.1946, 0.3127, 0.1296], ["H", "2i", 0.3155, 0.4017, 0.8902], ["H", "2i", 0.3379, -0.0066, 0.4085], ["H", "2i", 0.4802, 0.3076, 0.2688], ["O", "2i", 0.0959, 0.2745, 0.6523], ["O", "2i", 0.4221, 0.1022, 0.8335], ["N", "2i", 0.2458, 0.6672, 0.5341], ["N", "2i", 0.3003, 0.6875, 0.0241]], "relaxed_in": "r²SCAN+rVV10", "starting_structure": "a measured one from the Crystallography Open Database"}, "values": {"r²SCAN_gap_without_the_coupling_eV": 2.02, "r²SCAN_gap_with_the_coupling_eV": 2.02, "valence_top_at": "zone-boundary point k = (0.5, 0.5, 0.5)", "conduction_bottom_at": "near k = (0.27, −0.38, 0.06)", "valence_spin_splitting_meV": 0, "valence_spin_splitting_coefficient_α_eV_Å": 0, "conduction_spin_splitting_meV": 0, "conduction_spin_splitting_coefficient_α_eV_Å": 0}, "ground_state": {"method": "r²SCAN+rVV10", "program": "dft", "energy_above_hull_meV_per_atom": 382, "magnetic_order": "none"}, "notes_on_the_results": {"notes": ["Without the coupling, neither edge is a threefold level that lies clear of the other bands, so no split-off energy is given.", "The remaining notes are on the crystal's structure and ground state.", "Its volume ends 7% smaller than in the measured structure from which it began. The calculation leaves out thermal and zero-point expansion."]}, "run_times": {"this_property": ["r²SCAN single point, 2 runs (40 atoms): 7 s (24 k-points) and 12 s (100 k-points) on 16 vCPUs (AMD EPYC).", "r²SCAN single point with band energies, 3 runs (40 atoms, 24 k-points): from 9 s (bands at 30 k-points) to 13 s (bands at 126 k-points) on 16 vCPUs (AMD EPYC), summing to 34 s.", "r²SCAN+SOC single point with band energies (40 atoms, 24 k-points, with a search for the band edges over many further k-points): 21 s on 16 vCPUs (AMD EPYC).", "Together these used 20 vCPU-minutes."]}}